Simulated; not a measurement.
{"formula": "Na2CdSnS4", "space_group": "I-4", "property": "relaxed structure and ground state", "method": {"name": "BLYP", "program": "dft", "in_general": "The crystal is relaxed with density functional theory in a plane-wave PAW code, using BLYP, a GGA functional, with spin. DFT starts from a learned potential's guess (PET-MAD or PET-OMat) where that lies near the starting structure, and from the starting structure too where the guess goes far. A few collinear magnetic orders are tried wherever a moment survives, and the relaxation keeps the starting symmetry unless such an order lowers it. All this is at 0 K, for perfectly ordered crystals, without zero-point energy, spin–orbit coupling, a Hubbard U or long-range dispersion forces."}, "structure": {"cell": {"a": 6.416, "c": 11.289}, "sites": [["Na", "2a", 0, 0, 0], ["Na", "2c", 0, 0.5, 0.25], ["Cd", "2b", 0, 0, 0.5], ["Sn", "2d", 0, 0.5, 0.75], ["S", "8g", 0.2135, 0.2637, 0.628]], "relaxed_in": "BLYP", "starting_structure": "a calculated one from the Materials Project", "before_relaxation": {"space_group": "C2", "cell": {"a": 9.004, "b": 10.498, "c": 6.467, "beta": 133.8}, "sites": [["Na", "2a", 0, 0, 0], ["Na", "2b", 0, 0.2537, 0.5], ["Cd", "2a", 0, 0.4873, 0], ["Sn", "2b", 0, 0.7374, 0.5], ["S", "4c", 0.2115, 0.6117, 0.4719], ["S", "4c", 0.2296, 0.8597, 0.9403]]}}, "values": {"volume_Å3_per_atom": 29.04, "density_g_per_cm3": 2.9, "formation_energy_eV_per_atom": -0.875, "band_gap_eV": 1.71, "least_direct_gap_eV": 1.71, "magnetic_order": "none"}, "notes_on_the_results": {"notes": ["Relaxed Na₂CdSnS₄: space group I-4, 8 atoms in the primitive cell, 29.04 Å³ per atom, 2.90 g/cm³", "The crystal began in space group C2 with 8 atoms in the primitive cell, and ended within 0.03 Å of this higher symmetry.", "Neighbours: Na1 has 4 S at 2.79 Å [NaS₄ tetrahedron, angles 106 to 118°]. Na2 has 4 S at 2.85 Å [NaS₄ tetrahedron, angles 103 to 122°]. Cd has 4 S at 2.61 Å [CdS₄ tetrahedron]. Sn has 4 S at 2.46 Å [SnS₄ tetrahedron]. S has 1 Sn at 2.46 Å, 1 Cd at 2.61 Å and 2 Na at 2.79 and 2.85 Å.", "Formation energy: −0.875 eV per atom, from bcc Na (space group Im-3m), hcp Cd (space group P6_3/mmc), grey Sn (space group Fd-3m) and orthorhombic S₈ (space group Fddd).", "Magnetism: no moments survive from a start with parallel spins.", "Band gap (BLYP): 1.71 eV, direct, at Γ."]}, "run_times": {"this_calculation": ["BLYP single point (8 atoms, 48 k-points, spin-polarised): 7 s on 4 vCPUs (AMD EPYC).", "BLYP relaxation, 2 runs (8 atoms): 11 s (36 k-points, 5 steps) and 14 s (48 k-points, 6 steps) on 4 vCPUs (AMD EPYC).", "BLYP relaxation (8 atoms, 180 k-points, 2 steps): 7 s on 16 vCPUs (AMD EPYC).", "BLYP single point with band energies, 2 runs (8 atoms, 36 k-points): 4 s (bands at 5 k-points) and 13 s (bands at 109 k-points) on 4 vCPUs (AMD EPYC).", "Together these used 5.1 vCPU-minutes."]}}